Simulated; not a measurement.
{"formula": "Sc6Cu5Si", "space_group": "Cmmm", "property": "plasma frequency and Fermi velocity", "method": {"name": "r²SCAN", "program": "The DFT code and BoltzTraP2 26.3.1", "known_error": "In our tests on 28 metals, its plasma frequencies missed the measured ones by 13% in the median and were mostly too high, most of all in the magnets Fe and FeSn, at 1.7 and 2.6 times the measured."}, "notes": ["BoltzTraP2 interpolated the bands from 8961 irreducible k-points. The sums over the Fermi surface are at 300 K, without spin–orbit coupling. The plasma frequency is Drude's, unscreened. All electrons are taken to have one mean free path λ, which isn't calculated. Correlations that make electrons heavier are left out."], "structure": {"cell": {"a": 4.576, "b": 13.766, "c": 6.508}, "sites": [["Sc", "4k", 0, 0, 0.248], ["Sc", "8n", 0, 0.3322, 0.2472], ["Cu", "2b", 0.5, 0, 0], ["Cu", "4i", 0, 0.1651, 0], ["Cu", "4j", 0, 0.1695, 0.5], ["Si", "2c", 0.5, 0, 0.5]], "relaxed_in": "r²SCAN", "starting_structure": "a calculated one from the Alexandria database"}, "values": {"plasma_frequency_eV": 3.51, "rms_fermi_velocity_1e5_m_per_s": 3.77, "resistivity_times_mean_free_path_1e-16_ohm_m2": 15.8, "lowest_plasma_frequency_eV": 3.06, "highest_plasma_frequency_eV": 3.93, "resistivity_times_mean_free_path_along_best_axis_1e-16_ohm_m2": 12.7, "resistivity_times_mean_free_path_along_worst_axis_1e-16_ohm_m2": 20.1}, "ground_state": {"method": "r²SCAN", "program": "dft", "energy_above_hull_meV_per_atom": 30, "magnetic_order": "none"}, "notes_on_the_results": {"notes": ["The plasma frequency is 3.93 eV along a, 3.48 along b and 3.06 along c, with a root mean square of 3.51. On their own k-mesh, these sums have 0.57 states per eV and atom at the Fermi level.", "The resistivity times λ is 12.7 × 10⁻¹⁶ Ω m² along a, 16.4 along b and 20.1 along c, with a harmonic mean of 15.8."]}, "run_times": {"this_property": ["r²SCAN single point with band energies, 23 runs (12 atoms, 216 k-points): from 11 s (bands at 72 k-points) to 42 s (bands at 995 k-points) on 16 vCPUs (AMD EPYC), summing to 10 min.", "BoltzTraP2, band interpolation and Boltzmann transport, 4 runs (12 atoms, 7 bands): from 4 s (430 irreducible k-points) to 12 s (1,134 irreducible k-points) on 4 vCPUs (AMD EPYC), summing to 28 s.", "BoltzTraP2, band interpolation and Boltzmann transport, 2 runs (12 atoms, 7 bands): 60 s (3,210 irreducible k-points) and 4.2 min (8,961 irreducible k-points) on 32 vCPUs (AMD EPYC).", "Together these used 5.5 vCPU-hours."]}}